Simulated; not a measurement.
{"formula": "FeSb2O6", "space_group": "P4_2/mnm", "property": "phonon-limited electrical resistivity", "method": {"name": "Harmonic phonons and their coupling to each spin's electrons by linear response in PBEsol, without spin–orbit coupling, and then the Boltzmann equation with the spins held in the ground state's order, whose result our own script scales to the converged plasma energies", "program": "dft", "known_error": "It leaves out magnons and disorder of the spins, and in our tests it gave 0.24 to 0.79 times the measured resistivities of seven magnets that are ordered at 300 K, and Fe's current a polarisation of 21%, against 77% measured in a film (arXiv:2412.20531)."}, "notes": ["The mesh of phonons stands for a supercell 13 Å wide.", "Magnons and disorder of the spins are left out. They add to the resistivity and mix the two spins' currents, the more so the nearer the ordering temperature is, which isn't calculated here.", "A magnet's phonons are interpolated plainly, with no correction from the mesh for the Fermi surface, which can put λ a fifth or more off.", "These numbers are for spins that are held in order, which can itself make directions differ. If the real crystal orders only below 300 K, or not at all, then at 300 K its current isn't polarised, and any disordered moments may scatter more than the phonons do.", "It's in PBEsol since we don't run r²SCAN's linear response on magnets.", "The remaining notes are on the crystal's structure and ground state.", "Without a U, r²SCAN can turn an insulating oxide or halide with moments into a metal.", "r²SCAN can give a metal moments that are too large, or that the real one lacks, and can choose the wrong order."], "caution": "Some of these results are doubtful; see the notes after them.", "structure": {"cell": {"a": 4.685, "c": 9.411}, "sites": [["Fe", "2a", 0, 0, 0], ["Sb", "4e", 0, 0, 0.3324], ["O", "4f", 0.3099, 0.3099, 0], ["O", "8j", 0.3022, 0.3022, 0.3283]], "relaxed_in": "r²SCAN", "starting_structure": "a calculated one from the Materials Project"}, "values": {"resistivity_300K_microohm_cm": 39, "resistivity_by_axis_300K_microohm_cm": {"a": 37, "c": 43}, "current_weighted_mean_free_path_300K_nm": null, "size_of_the_currents_spin_polarisation_percent": null, "carriers_by_spin": {"majority": {"plasma_energy_eV": 1.4, "states_at_fermi_level_per_eV_per_atom": 0.017, "electron_phonon_coupling_lambda": 0.09, "transport_electron_phonon_coupling": 0.1}, "minority": {"plasma_energy_eV": 1.1, "states_at_fermi_level_per_eV_per_atom": 0.22, "electron_phonon_coupling_lambda": 0.33, "transport_electron_phonon_coupling": 0.45}}}, "ground_state": {"method": "r²SCAN", "program": "dft", "energy_above_hull_meV_per_atom": 16, "magnetic_order": "ferromagnetic", "kind_of_order_is_decided_in_this_method": false}, "notes_on_the_results": {"notes": ["The values aren't for the structure given, but for the one to which it relaxes again in PBEsol, where its volume is 0.8% larger. The moments within its atoms' spheres are within 1% of the ground state's, and its net moment is 4.18 μB per formula unit, against the ground state's 4.13.", "The resistivity that is given without an axis is the inverse of the conductivity's mean over directions, any mean free path is a mean too, and each plasma energy a root mean square. The mean free path, weighted by the current, comes out at 38.9 nm.", "The current is shared between the spins by Ziman's formula, as if only phonons scattered, and no collision flipped a spin. Its polarisation is then +79%.", "One spin has only small pockets, whose carriers have few states of that spin to scatter to. By Ziman's formula they carry 89% of the current and give nearly all of the mean free path, and the other spin's own path is 1.69 nm. Such pockets depend much on the functional, and collisions that flip a spin would shorten their carriers' paths most. The resistivity rests on them too, and may be far too low. So the mean free path and the polarisation aren't among the values.", "Any mean free path isn't scaled to the converged plasma energies, and its convergence wasn't checked. With an eighth of the points on the mesh for the Fermi surface, the resistivity differs by up to 17%. For any spin that carries much of the current, the full mesh's density of states is within 3% of the converged one. The phonons' own mesh wasn't refined. At q = (0, 0, 0.5), q = (0.5, 0, 0.5) and q = (0.5, 0.5, 0.5) in the reciprocal axes of the cell that is given, where a distortion would double the primitive cell, the phonons are merely interpolated, so an instability there could be missed.", "The remaining notes are on the crystal's structure and ground state.", "Learned potentials relaxed some other structures of this formula and put them higher, and DFT didn't calculate them, so one may still be lower.", "The magnetic order is undecided, since the lowest states are too close to rank with confidence."]}, "run_times": {"this_property": ["PBEsol single point (18 atoms, 75 k-points, spin-polarised): 10 s on 4 vCPUs (AMD EPYC).", "PBEsol single point (18 atoms, 432 k-points, spin-polarised): 12 s on 16 vCPUs (AMD EPYC).", "PBEsol relaxation (18 atoms, 192 k-points, spin-polarised, 6 steps): 14 s on 16 vCPUs (AMD EPYC).", "PBEsol DFPT electron–phonon coupling with its ground state and Boltzmann resistivity (18 atoms, 216 k-points, 8-point q-mesh, 1,728-point fine k- and q-mesh, spin-polarised): 22 min on 60 vCPUs (Intel Xeon).", "Together these used 22 vCPU-hours."]}}